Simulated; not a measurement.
{"formula": "KLiRuCl6", "space_group": "P-31c", "property": "magnetocrystalline anisotropy and orbital moments", "method": {"name": "r²SCAN with spin–orbit coupling, by second variation with a local stand-in for r²SCAN's exchange–correlation kernel in the spins' response", "program": "dft", "known_error": "On insulators with first-row d³ or high-spin d⁵ ions in our tests, it missed the measured anisotropy by up to 0.35 meV per magnetic atom."}, "notes": ["These values belong to the calculated collinear order, which may well not be the real one, and another order would have others.", "The finest k-mesh has 864 points, with 248 empty bands and a smearing of 0.1 eV.", "The remaining notes are on the crystal's structure and ground state.", "Without a U, the gap in r²SCAN+rVV10 of a compound with moments on an open d shell can be several times too narrow.", "r²SCAN+rVV10 can choose the wrong magnetic order, or give one to a crystal that really has none."], "caution": "Some of these results are doubtful; see the notes after them.", "structure": {"cell": {"a": 6.316, "c": 13.434}, "sites": [["K", "2b", 0, 0, 0], ["Li", "2c", "1/3", "2/3", 0.25], ["Ru", "2d", "2/3", "1/3", 0.25], ["Cl", "12i", 0.0205, 0.3787, 0.6491]], "relaxed_in": "r²SCAN+rVV10", "starting_structure": "a calculated one from the Alexandria database"}, "values": {"anisotropy_constant_MJ_per_m3": null}, "ground_state": {"method": "r²SCAN+rVV10", "program": "dft", "energy_above_hull_meV_per_atom": 48, "magnetic_order": "ferromagnetic", "kind_of_order_is_decided_in_this_method": false}, "notes_on_the_results": {"notes": ["None of the figures below is given as a value, since r²SCAN loses the gap that the crystal has in its ground state.", "Spin–orbit coupling is added to the collinear state by second variation. In r²SCAN the spin moments within atomic spheres are Ru 1.29, Cl 0.06 μB. The net spin moment gives μ₀M = 0.10 T.", "The easy axis comes out as c. Spins at right angles to it, along [1 −1 0], cost 0.69 meV per magnetic atom more, so K = 0.48 MJ/m³, to within about 0.08 from the k-points and their smearing.", "Orbital moments within atomic spheres, in second variation, with the spins along c and then along [1 −1 0], and positive where parallel to the atom's spin: Ru 0.287 and 0.263; Cl 0.009 and 0.009 μB.", "The remaining notes are on the crystal's structure and ground state.", "The magnetic order is undecided, since the lowest states are too close to rank with confidence.", "The ground state leaves out spin–orbit coupling, which is strong on Ru, and can change or remove the moments, and with them the order and any gap."]}, "run_times": {"this_property": ["r²SCAN single point with force-theorem magnetic anisotropy, 3 runs (18 atoms, spin-polarised): from 51 s (48 k-points) to 8.4 min (108 k-points, 864-point k-mesh for the non-self-consistent bands) on 16 vCPUs (Intel Xeon), summing to 11 min.", "pymatgen, Ewald sums of magnetic dipoles: 1 s on 4 vCPUs (AMD EPYC).", "Together these used 2.9 vCPU-hours."]}}